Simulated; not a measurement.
{"formula": "La3Al", "space_group": "P6_3/mmc", "property": "surface energy and work function", "of": {"face": "(1 0 -1 0)", "termination": "2 La, with Al at 0.95 Å beneath it as cut"}, "method": {"name": "r²SCAN on a slab", "program": "dft", "known_error": "In our r²SCAN tests, work functions were 0.2 eV too low on average and up to 0.7 (37 faces of 16 crystals), and five elements' mean surface energies within 21% of measurement; compounds' are untested."}, "notes": ["The surface stress is rough: in our test on one face of a metal, it went from 0.8 to 1.9 N/m with the mesh and the thickness.", "The cut breaks 20.3 La–La (3.56 to 3.97 Å) and 10.1 La–Al (3.63 Å) bonds per nm², for the two new faces together.", "The slab is bare and stoichiometric. A learned potential (PET-OMat) chose its cut and starting positions, from which r²SCAN relaxed it. A reconstruction may have been missed, and no other thickness was tried."], "caution": "The crystal's structure or ground state is in some doubt; see the notes after the results.", "values": {"surface_energy_J_per_m2": 0.79, "work_function_eV": 2.8, "tensile_surface_stress_averaged_over_directions_N_per_m": 0.9, "outer_atoms_move_out_from_slab_middle_A": {"La": -0.13}}, "structure": {"cell": {"a": 7.251, "c": 5.438}, "sites": [["La", "6h", 0.8175, 0.635, 0.25], ["Al", "2c", "1/3", "2/3", 0.25]], "relaxed_in": "r²SCAN", "starting_structure": "a calculated one from the Materials Project", "slab": {"atoms": 24, "thickness_A": 18.8, "surface_cell": {"a": 5.44, "b": 7.25, "gamma": 90.0}}}, "ground_state": {"method": "r²SCAN", "program": "dft", "energy_above_hull_meV_per_atom": 0, "magnetic_order": "none"}, "notes_on_the_results": {"notes": ["The remaining notes are on the crystal's structure and ground state.", "Learned potentials relaxed some other structures of this formula and put them higher, and DFT didn't calculate them, so one may still be lower."]}, "run_times": {"this_property": ["The learned potential PET-OMat, first guess at the structure, which DFT may not use (8 atoms): 7 s on 4 vCPUs (AMD EPYC).", "The learned potential PET-OMat, screening and relaxations of candidate slabs, 3 runs (at most 112 atoms): from 28 s (1 face) to 2.9 min (12 faces) on 16 vCPUs (AMD EPYC), summing to 4.2 min.", "r²SCAN relaxation in a fixed cell, 3 runs (24 atoms, cell with vacuum): from 71 s (25 k-points, 5 steps) to 2.8 min (25 k-points, 8 steps) on 4 vCPUs, summing to 5.7 min.", "r²SCAN single point, 5 runs: from 17 s (8 atoms, 768 k-points) to 2.7 min (24 atoms, 80 k-points, cell with vacuum) on 4 vCPUs, summing to 4.8 min.", "r²SCAN single point (24 atoms, 64 k-points, cell with vacuum): 62 s on 16 vCPUs (Intel Xeon).", "Together these used 2.1 vCPU-hours.", "These runs were for 3 cuts of its faces together."]}}